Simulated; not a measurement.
{"formula": "LaAu5", "space_group": "F-43m", "property": "plasma frequency and Fermi velocity", "method": {"name": "r²SCAN", "program": "The DFT code and BoltzTraP2 26.3.1", "known_error": "In our tests on 28 metals, its plasma frequencies missed the measured ones by 13% in the median and were mostly too high, most of all in the magnets Fe and FeSn, at 1.7 and 2.6 times the measured."}, "notes": ["BoltzTraP2 interpolated the bands from 364 irreducible k-points. The sums over the Fermi surface are at 300 K, without spin–orbit coupling. The plasma frequency is Drude's, unscreened. All electrons are taken to have one mean free path λ, which isn't calculated. Correlations that make electrons heavier are left out."], "caution": "The crystal's structure or ground state is in some doubt; see the notes after the results.", "structure": {"cell": {"a": 7.88}, "sites": [["La", "4a", 0, 0, 0], ["Au", "4c", 0.25, 0.25, 0.25], ["Au", "16e", 0.6243, 0.6243, 0.6243]], "relaxed_in": "r²SCAN", "starting_structure": "a calculated one from the Alexandria database"}, "values": {"plasma_frequency_eV": 3.52, "rms_fermi_velocity_1e5_m_per_s": 4.48, "resistivity_times_mean_free_path_1e-16_ohm_m2": 19.8}, "ground_state": {"method": "r²SCAN", "program": "dft", "energy_above_hull_meV_per_atom": 25, "magnetic_order": "none"}, "notes_on_the_results": {"notes": ["On their own k-mesh, these sums have 0.48 states per eV and atom at the Fermi level.", "The remaining notes are on the crystal's structure and ground state.", "Learned potentials relaxed some other structures of this formula and put them higher, and DFT didn't calculate them, so one may still be lower."]}, "run_times": {"this_property": ["r²SCAN single point with band energies, 3 runs (6 atoms, 7×7×7 k-mesh): from 14 s (bands at 35 k-points) to 27 s (bands at 165 k-points) on 4 vCPUs (AMD EPYC), summing to 59 s.", "r²SCAN single point with band energies, 4 runs (6 atoms, 7×7×7 k-mesh): from 7 s to 14 s (both of those: bands at 320 k-points) on 16 vCPUs (AMD EPYC), summing to 42 s.", "BoltzTraP2, band interpolation and Boltzmann transport, 4 runs (6 atoms): from 7 s (2 bands, 35 irreducible k-points) to 10 s (3 bands, 364 irreducible k-points) on 4 vCPUs (AMD EPYC), summing to 32 s.", "Together these used 17 vCPU-minutes."]}}